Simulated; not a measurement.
{"formula": "CsIn7S9", "space_group": "Pmmn", "property": "orbital make-up of the electronic states", "method": {"name": "r²SCAN+rVV10, with Löwdin's projections of the states", "program": "our DFT code", "known_error": "In our tests on 61 crystals, our DFT code and VASP agreed within 0.05 eV on a centre and 1 point on a share nine times in ten, but another choice of orbitals often changes a share by 10 to 60% of itself, and typically moves a centre by 0.1 eV, or by 0.3 for an early metal's d and 0.7 for a metal's p."}, "notes": ["Our DFT code projects the states on free atoms' orbitals, made orthogonal by Löwdin's method, and our own script averages over energy, so counts and shares are approximate.", "A shell's centre is the mean energy of the middle 80% of its filled states, over all its element's atoms, and its marks are the means around their 10% and 90% points. Its count includes its share of the bonds, so a formally empty shell has one too.", "Energies are from the valence-band top, and states are counted down to −17 eV. A shell may have gaps between its marks, so its centre is a mean and needn't be a level. Weight in a distant band can pull a mark far out, and the centre too.", "The shares of the highest filled and the lowest empty state are means over any states that are degenerate with them. Those within 0.3 eV can differ, since a flatter band nearby can outweigh that state.", "The rest of the states lies in shells that aren't named, such as most elements' outer s, or in no orbital, as between the atoms. Most metals' empty p shells aren't projected on, so their neighbours' counts and shares take in part of that weight.", "The empty d shell of Cs isn't projected on, so the other atoms' shares take in part of that weight.", "These states are calculated without spin–orbit coupling, which would split Cs 5p and In 5p.", "The remaining notes are on the crystal's structure and ground state.", "The gap in r²SCAN+rVV10 is typically 20 to 30% too narrow, by our tests."], "structure": {"origin_choice": 2, "cell": {"a": 3.924, "b": 24.737, "c": 9.008}, "sites": [["Cs", "2a", 0.25, 0.25, 0.121], ["In", "2b", 0.25, 0.75, 0.3461], ["In", "4e", 0.25, 0.0994, 0.4441], ["In", "4e", 0.25, 0.1185, 0.7453], ["In", "4e", 0.25, 0.5364, 0.8409], ["S", "2a", 0.25, 0.25, 0.4958], ["S", "4e", 0.25, 0.0061, 0.3301], ["S", "4e", 0.25, 0.0593, 0.9696], ["S", "4e", 0.25, 0.6324, 0.7115], ["S", "4e", 0.25, 0.6758, 0.1592]], "relaxed_in": "r²SCAN+rVV10", "starting_structure": "a calculated one from the Materials Cloud three-dimensional crystals database, as copied in the data set Massive Atomic Diversity"}, "values": {"filled_shells": {"Cs 5p": {"electrons_per_atom": 6.0, "centre_eV": -8.01, "lower_mark_eV": -8.5, "upper_mark_eV": -7.7}, "In 5s": {"electrons_per_atom": 1.0, "centre_eV": -5.32, "lower_mark_eV": -11.1, "upper_mark_eV": -2.0}, "In 5p": {"electrons_per_atom": 1.6, "centre_eV": null, "lower_mark_eV": null, "upper_mark_eV": -1.0}, "S 3p": {"electrons_per_atom": 4.7, "centre_eV": -2.11, "lower_mark_eV": -4.9, "upper_mark_eV": -0.5}}, "shares_within_0.3_eV_of_the_valence_band_top_percent": {"S 3p": 77, "In 5p": 12, "In 5s": 7, "the rest": 3}, "shares_within_0.3_eV_of_the_conduction_band_bottom_percent": {"In 5s": 46, "S 3p": 28, "In 5p": 9, "the rest": 17}, "shares_of_the_highest_filled_state_percent": {"S 3p": 74, "In 5p": 13, "In 5s": 10, "the rest": 3}, "shares_of_the_lowest_empty_state_percent": {"In 5s": 47, "S 3p": 24, "In 5p": 9, "the rest": 20}}, "ground_state": {"method": "r²SCAN+rVV10", "program": "our DFT code", "energy_above_hull_meV_per_atom": 0, "magnetic_order": "none"}, "notes_on_the_results": {"notes": ["Part of In 5p lies far down, among the s bands, which pull its lower mark down to −12.5 eV, and can pull its centre too, which comes out at −4.82 eV, so neither is given as a value.", "The highest energy at which Cs 5p holds most of the states is −7.51 eV, and the next band begins 1.50 eV above that."]}, "run_times": {"this_property": ["Our DFT code, r²SCAN+rVV10 single point with density of states (34 atoms, 63 k-points, 252-point k-mesh for the density of states): 2.3 min on 16 vCPUs (AMD EPYC)."]}}